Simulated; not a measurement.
{"formula": "La8Ge5Se", "space_group": "I-4", "property": "Bader charges", "method": {"name": "r²SCAN, with Bader's analysis of the density", "program": "our DFT code", "known_error": "In our tests on over 100 crystals, our DFT code's and VASP's mean charges of an element differed by 0.01 e in the median, and by about 0.3 e at most, in perchlorates, where our DFT code's match a calculation with all the electrons."}, "notes": ["A Bader charge is not an oxidation state: in a salt it's usually smaller, and in an alloy it also counts how the atoms share the space.", "Our own script averages the atoms' charges, and gives any maximum of the density on a bond between two like atoms of a non-metal or metalloid to those atoms.", "Electrons between the atoms, as in an electride, count as an atom's unless the density has a maximum there."], "caution": "The crystal's structure or ground state is in some doubt; see the notes after the results.", "values": {"mean_charges_e": {"La": 1.36, "Ge": -1.88, "Se": -1.46}, "mean_basin_volumes_Å3": {"La": 25.0, "Ge": 35.1, "Se": 33.0}}, "structure": {"cell": {"a": 9.348, "c": 9.355}, "sites": [["La", "8g", 0.067, 0.3144, 0.9378], ["La", "8g", 0.0703, 0.181, 0.3089], ["Ge", "2a", 0, 0, 0], ["Ge", "8g", 0.1263, 0.248, 0.6244], ["Se", "2c", 0, 0.5, 0.25]], "relaxed_in": "r²SCAN", "starting_structure": "a calculated one from the Alexandria database"}, "ground_state": {"method": "r²SCAN", "program": "our DFT code", "energy_above_hull_meV_per_atom": 27, "magnetic_order": "ferromagnetic", "kind_of_order_is_decided_in_this_method": false}, "notes_on_the_results": {"notes": ["The remaining notes are on the crystal's structure and ground state.", "The magnetic order is undecided, since the lowest states are too close to rank with confidence. DFT often gives a metal weak moments that the real one lacks, so this one's may not be real."]}, "run_times": {"this_property": ["Our DFT code, r²SCAN single point with Bader charges (14 atoms, 6×6×6 k-mesh, spin-polarised): 87 s on 16 vCPUs (AMD EPYC)."]}}